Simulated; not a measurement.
{"formula": "ZnGa2Te3S", "space_group": "P1", "property": "piezoelectric response", "method": {"name": "r²SCAN+rVV10, from the Berry phases and stresses of strained cells, the Born charges and the vibrations at Γ, at 0 K, with the response to a field in r²SCAN", "program": "dft", "known_error": "In our tests of r²SCAN on three crystals like wurtzite, d₃₃ was 2 to 20% from the measured one, and a soft crystal's coefficients, or those whose electrons' and atoms' parts largely cancel, can be much further off."}, "notes": ["The coefficients are the independent ones of one domain, in Voigt's notation, with x along a and y in the plane of a and b. e is for a held strain, and d for a free crystal. Both change sign in the inverted crystal.", "The values leave out spin–orbit coupling.", "The remaining notes are on the crystal's structure and ground state.", "The gap in r²SCAN+rVV10 is typically 20 to 30% too narrow, by our tests.", "With spin–orbit coupling a gap in r²SCAN+rVV10 is usually too narrow, so it needn't be nearer the real one than the gap without."], "caution": "Some of these results are doubtful; see the notes after them.", "structure": {"cell": {"a": 5.817, "b": 5.843, "c": 6.986, "alpha": 114.53, "beta": 113.03, "gamma": 91.38}, "sites": [["Zn", "1a", 0, 0, 0], ["Ga", "1a", 0.5345, 0.5364, 0.0028], ["Ga", "1a", 0.7601, 0.3014, 0.5267], ["Te", "1a", 0.147, 0.1331, 0.7376], ["Te", "1a", 0.3871, 0.8898, 0.2806], ["Te", "1a", 0.9236, 0.4291, 0.2779], ["S", "1a", 0.6452, 0.6459, 0.7617]], "relaxed_in": "r²SCAN+rVV10", "starting_structure": "a calculated one from the Open Quantum Materials Database"}, "values": {"largest_longitudinal_e_C_per_m2": 0.12, "largest_longitudinal_d_pC_per_N": 2.3, "largest_shear_d_pC_per_N": 4.8, "size_of_hydrostatic_d_pC_per_N": 0.5, "largest_longitudinal_g_mV_m_per_N": 23.0, "largest_thickness_coupling_k2_percent": 0.2, "largest_shear_thickness_coupling_k2_percent": 0.4, "largest_clamped_film_e31f_C_per_m2": 0.1, "largest_harvesting_figure_GPa": 0.09, "e_C_per_m2": {"e11": -0.03, "e12": 0.0, "e13": 0.0, "e14": -0.05, "e15": -0.08, "e16": 0.0, "e21": -0.03, "e22": 0.06, "e23": 0.0, "e24": -0.01, "e25": -0.04, "e26": -0.02, "e31": -0.01, "e32": 0.02, "e33": -0.06, "e34": 0.03, "e35": 0.01, "e36": -0.06}, "d_pC_per_N": {"d11": -1.3, "d12": 0.6, "d13": 0.3, "d14": -1.6, "d15": -2.6, "d16": 0.1, "d21": -1.3, "d22": 1.8, "d23": -0.3, "d24": -0.6, "d25": -1.4, "d26": -0.7, "d31": 0.3, "d32": 1.1, "d33": -1.7, "d34": 1.0, "d35": 0.1, "d36": -1.9}}, "ground_state": {"method": "r²SCAN+rVV10", "program": "dft", "energy_above_hull_meV_per_atom": 29, "magnetic_order": "none"}, "notes_on_the_results": {"notes": ["Elastic constants, with the atoms free and no field: C₁₁ = 62.1, C₁₂ = 29.1, C₁₃ = 31.5, C₂₂ = 60.1, C₂₃ = 31.3, C₃₃ = 61.3, C₄₄ = 34.1, C₅₅ = 34.2 and C₆₆ = 33.4 GPa, among others.", "The longitudinal e is largest in size along (x, y, z) = (−0.52, −0.42, 0.75), at −0.12 C/m². Of that, +0.49 comes from the electrons with the atoms held, and −0.61 from the atoms' shifts.", "A plate's most nearly longitudinal thickness vibration has a coupling k² of up to 0.2%, with the plate's normal along (x, y, z) = (0.84, 0.20, 0.51). Along it, the static permittivity with the cell held is 11.2, and the stiffness against stretching is 71 GPa. A shear thickness vibration's k² is up to 0.4%, with the normal along (x, y, z) = (0.50, 0.81, 0.31). Its motion is along (x, y, z) = (−0.62, 0.66, −0.42), with an e of 0.08 C/m² in size and a stiffness at zero field of 16.5 GPa. The static permittivity along that normal is 11.0.", "In a film that its substrate holds in the plane, the transverse coefficient e₃₁,f, which is the charge on its faces for a stretch in the plane, is up to 0.10 C/m² in size, with the film's normal along (x, y, z) = (−0.53, −0.53, 0.66). With that normal, e₃₁,f is +0.10 C/m² for a stretch along (x, y, z) = (0.83, −0.17, 0.53), against +0.04 for one across that. Of the +0.10, −0.41 comes from the electrons with the atoms held, and +0.51 from the atoms' shifts. The harvesting figure e₃₁,f²/ε is up to 0.09 GPa, with the normal along (x, y, z) = (−0.53, −0.53, 0.66), where the film's relative permittivity is 11.2.", "In size, the largest longitudinal d is 2.3 pC/N, along (x, y, z) = (0.81, 0.30, 0.50). The largest voltage coefficient g of a plate with electrodes on its faces, which is d over the free crystal's permittivity, both along its normal, is 23.0 mV m/N, along (x, y, z) = (0.82, 0.30, 0.49). The largest shear coefficient of any cut is 4.8 pC/N in size, with the field along (x, y, z) = (0.55, 0.79, 0.26), and the shear in a plane that contains the field. The hydrostatic coefficient, which is the polarisation that an equal pressure on all sides gives, is 0.5 pC/N in size.", "The electrons' and the atoms' parts largely cancel, so e and the figures that follow from it are rough."]}, "run_times": {"this_property": ["r²SCAN+rVV10 finite-difference Γ-point phonons with their ground state (7 atoms, 96 k-points): 2.1 min on 16 vCPUs (AMD EPYC).", "r²SCAN DFPT permittivity and Born charges with their ground state (7 atoms, 96 k-points, 294-point k-mesh for the density and further k-points of its own for the field's response): 91 s on 16 vCPUs (AMD EPYC).", "r²SCAN+rVV10 single point with Berry-phase polarisation, 13 runs (7 atoms, 180 k-points): 9 to 15 s each on 16 vCPUs, summing to 2.9 min.", "Together these used 1.7 vCPU-hours."]}}